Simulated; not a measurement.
{"formula": "Sr2NdTaO6", "space_group": "P2_1/c", "property": "dielectric response", "method": {"name": "r²SCAN perturbation theory, at 0 K", "program": "our DFT code", "known_error": "In our tests against measurements, in r²SCAN, electronic permittivities under 5, in transition metals' compounds, were typically 10% off (4 crystals), and static ones from 20 to 40 were 16% off (20, mostly measured at room temperature); in oxides with 4f in the core, three electronic ones were within 7%."}, "notes": ["The indices and the reflectance, at normal incidence, hold well below the gap and above the vibrations, and the polarisability is by Clausius and Mossotti's relation. A single permittivity is a mean over directions, and the single index and the reflectance follow from the mean electronic permittivity. The principal indices are listed lowest first, and the birefringence is their spread.", "Tensors have x along a and y in the plane of a and b, and a Born tensor is that of the atom at its site's listed position, with a row for each direction of the field. An element's sites are numbered in the structure's order.", "The listed frequencies are harmonic, at Γ and transverse, with each degenerate set given once. Stability away from Γ wasn't calculated.", "The values leave out spin–orbit coupling.", "The remaining notes are on the crystal's structure and ground state.", "Nd is calculated as trivalent, with its 4f electrons held in the core, so their moment and levels are left out. Its PAW file is pslibrary's, regenerated with an added f projector that was set by agreement with VASP.", "The gap in r²SCAN is usually too narrow, but the 4f levels that are left out, above all Pr's and Tb's, can really lie inside a wide gap, and make the real one narrower still.", "The ground state's values with spin–orbit coupling are our DFT code's without it, plus the changes that VASP finds in r²SCAN, since our DFT code can't add it with our PAW files that hold 4f electrons in the core."], "structure": {"cell": {"a": 5.871, "b": 6.015, "c": 10.203, "beta": 124.82}, "sites": [["Sr", "4e", 0.2604, 0.0443, 0.7487], ["Nd", "2a", 0, 0, 0], ["Ta", "2d", 0.5, 0, 0.5], ["O", "4e", 0.1772, 0.0352, 0.2722], ["O", "4e", 0.2735, 0.6863, 0.0469], ["O", "4e", 0.3732, 0.2729, 0.555]], "relaxed_in": "r²SCAN", "starting_structure": "a measured one from the Crystallography Open Database"}, "values": {"static_permittivity": 30.1, "electronic_permittivity": 4.11, "ionic_permittivity": 26.0, "refractive_index": 2.03, "principal_refractive_indices": [2.018, 2.031, 2.034], "birefringence": 0.016, "reflectance_below_the_gap": 0.115, "electronic_polarisability_Å3_per_formula_unit": 18.0, "static_permittivity_tensor": [[27.0, 0, 1.8], [0, 27.8, 0], [1.8, 0, 35.7]], "electronic_permittivity_tensor": [[4.12, 0, -0.01], [0, 4.14, 0], [-0.01, 0, 4.07]], "born_charges_e": [{"site": "Sr", "mean": 2.46, "tensor": [[2.52, -0.13, -0.04], [-0.16, 2.46, 0.04], [0, 0.07, 2.39]]}, {"site": "Nd", "mean": 4.6, "tensor": [[4.56, -0.35, 0.51], [0.2, 4.65, 0.1], [-0.35, 0.23, 4.57]]}, {"site": "Ta", "mean": 6.78, "tensor": [[6.78, -0.33, -0.47], [0.13, 6.8, -0.08], [0.27, -0.2, 6.76]]}, {"site": "O1", "mean": -2.72, "tensor": [[-2.02, -0.03, -0.35], [-0.1, -1.76, 0.14], [-0.34, 0.13, -4.37]]}, {"site": "O2", "mean": -2.72, "tensor": [[-3.32, 1.29, 0.2], [1.28, -3.01, -0.05], [0.2, -0.06, -1.83]]}, {"site": "O3", "mean": -2.71, "tensor": [[-2.85, 1.24, 0.17], [1.28, -3.43, -0.31], [0.17, -0.34, -1.86]]}], "infrared_active_frequencies_cm-1": [77, 80, 86, 92, 100, 110, 113, 138, 143, 147, 159, 162, 173, 179, 190, 216, 230, 232, 232, 256, 283, 289, 296, 316, 344, 347, 422, 471, 478, 478, 488, 503, 504], "permittivity_that_each_adds": [0.02, 2.45, 0.74, 0.77, 0.14, 2.44, 0.01, 0.97, 1.53, 0.77, 2.63, 3.23, 0.06, 0.9, 0.13, 0.1, 0.42, 0.5, 0.18, 2.7, 0.02, 1.21, 1.5, 0.82, 0.04, 0.04, 0.01, 0.12, 0.15, 0.47, 0.49, 0.45, 0.05], "other_optical_frequencies_cm-1": [108, 110, 116, 123, 139, 148, 163, 186, 188, 214, 270, 284, 354, 384, 405, 414, 418, 447, 551, 561, 567, 679, 771, 780], "highest_polar_longitudinal_frequency_cm-1": 678}, "measured": ["Measured on Sr(Nd0.5Ta0.5)O3 (alloy, P21/c): static permittivity 27.1 (ceramic, at 8.3 GHz).", "Measured on SrNd0.5Ta0.5O3 (alloy): static permittivity 32 (ceramic, microwave frequency)."], "ground_state": {"method": "r²SCAN", "program": "our DFT code", "energy_above_hull_meV_per_atom": 0, "magnetic_order_without_4f_moments": "none"}, "notes_on_the_results": {"notes": ["Of the 26.0 that the ions add to the mean permittivity, 3.23 comes from the vibration at 162 cm⁻¹ (kinetic energy 58% Nd and 29% O), 2.70 from that at 256 cm⁻¹ (58% O and 33% Ta) and 2.63 from that at 159 cm⁻¹ (61% Nd, 21% O and 12% Ta). The lowest vibration that adds 0.1 or more is at 80 cm⁻¹ (42% Nd, 23% O, 19% Sr and 16% Ta), and adds 2.45. The polar vibrations' mean frequency, weighted by what each adds and taken over inverse squares, is 140 cm⁻¹.", "The lowest optical vibration's kinetic energy is 35% Ta, 24% Nd, 23% Sr and 18% O, and the highest one's 100% O.", "The structure's symmetry forbids piezoelectricity."]}, "run_times": {"this_property": ["Our DFT code, r²SCAN DFPT Γ-point phonons, permittivity and Born charges with their ground state (20 atoms, 36 k-points, 144-point k-mesh for the field's response in a reduced basis): 9.6 min on 16 vCPUs (AMD EPYC)."]}}